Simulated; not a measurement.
{"formula": "AgZn4Ga5", "space_group": "C2/m", "property": "optical response and colour of a metal", "method": {"name": "r²SCAN", "program": "dft", "known_error": "In our tests on 21 metals, its reflectance near 633 nm missed the measured one by 4 percentage points in the median, but by 19 to 28 in copper, TiN and AuAl₂, and in an earlier test by 38 in VN."}, "notes": ["The spectrum is that of independent particles, without local fields or spin–orbit coupling. The free electrons' damping isn't calculated, but taken as 0.1 eV. The transitions between bands are smeared by 0.1 eV, and their lifetimes, which would smooth peaks and dips, are left out.", "A reflectance is a flat surface's at normal incidence, and the colour is that of its mirror reflection in daylight. They and ε are means over polarisations. The film is free-standing and has that mean ε, and the sunlight is AM1.5G. The sphere is far smaller than the wavelength, and a value for a range is a mean over photon energy.", "The lowest plasmon is taken as the first energy at which ε₁ rises through zero with an ε₂ under 2, or under 5 if that zero is sharp. The strongest peak of energy loss can lie far higher. Over 8 eV ε₁ often grazes zero, so the plasmon can be many eV wide, and another zero could have counted. Its energy hasn't been tested against measurement."], "values": {"unscreened_plasma_energy_of_free_electrons_eV": 7.97, "least_unscreened_plasma_energy_over_polarisations_eV": 6.83, "polarisation_of_plasmon_and_onset": "in the direction in which the crystal conducts best", "lowest_plasmon_eV": 12.8, "interband_onset_eV": null, "reflectance_percent": {"450 nm": 84, "550 nm": 84, "633 nm": 84, "650 nm": 84}, "permittivity_at_633_nm": {"ε1": -36, "ε2": 24}, "interband_ε2": {"0.5 eV": 202, "0.75 eV": 117, "1 eV": 74, "1.25 eV": 50, "1.5 eV": 35, "2 eV": 23, "3 eV": 8.7, "5 eV": 2.1}, "plasmonic_quality_−ε1/ε2_at_633_nm": 1.5, "colour_CIELAB": {"L*": 93, "a*": 0, "b*": 0, "C*": 0}, "sunlight_absorbed_by_an_opaque_piece_percent": 14, "daylight_through_a_10_nm_film_percent": 12, "width_of_hyperbolic_range_eV": 0.0, "absorption_of_a_small_sphere_in_water_um2_per_um3": {"400 to 700 nm": 5.3, "700 to 1350 nm": 1.3}, "mean_interband_ε2_from_800_to_2500_nm": 85}, "structure": {"cell": {"a": 13.373, "b": 3.897, "c": 7.544, "beta": 119.86}, "sites": [["Ag", "2a", 0, 0, 0], ["Zn", "4i", 0.1737, 0, 0.9215], ["Zn", "4i", 0.4819, 0, 0.2335], ["Ga", "2c", 0, 0, 0.5], ["Ga", "4i", 0.3273, 0, 0.4035], ["Ga", "4i", 0.324, 0, 0.7857]], "relaxed_in": "r²SCAN", "starting_structure": "a calculated one from the Alexandria database"}, "ground_state": {"method": "r²SCAN", "program": "dft", "energy_above_hull_meV_per_atom": 118, "magnetic_order": "none"}, "notes_on_the_results": {"notes": ["The free electrons' plasma energy is 7.97 eV (8.8 at 41° from c, 8.1 along b and 6.8 at 11° from a). The plasmon is given for light polarised in the direction in which the crystal conducts best. With the transitions between bands, the lowest plasmon lies at 12.80 eV, where that polarisation's ε₁ rises through zero and ε₂, with the free electrons' part, is 0.49.", "For light polarised in the direction in which the crystal conducts best, the ε₂ of the transitions between bands is already over 1 at 0.3 eV, the lowest energy that is looked at, so no onset is given. A clear window, in which it stays under 1 just above the plasmon, is looked for only where the plasmon lies under 5 eV.", "At 633 nm, depending on the polarisation, the reflectance runs from 80 to 89%, a contrast of 9 points.", "The absorption of a small sphere of it in water has no strong, clear peak between 0.5 and 5 eV, but rises to 76 μm² per μm³ by 5 eV. The sphere's plasmon needs ε₁ near −3.5 and a small ε₂."]}, "run_times": {"this_property": ["r²SCAN single point with independent-particle optics (10 atoms, 400 k-points, 100-point k-mesh for the optics, 119 bands, k·p interpolation between the k-points): 54 s on 16 vCPUs (Intel Xeon)."]}}